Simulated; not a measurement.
{"formula": "Sr2NiGa3Ge4", "space_group": "P-4m2", "property": "electric field gradients and quadrupole couplings", "method": {"name": "r²SCAN", "program": "our DFT code", "known_error": "In our tests on 74 crystals, 83 quadrupole couplings of various elements lay typically 10% from the measured ones, and within 25% four times in five, though small ones can be far off."}, "notes": ["The gradients are for atoms at rest. Vzz is the tensor's principal value of largest size. A coupling is the size of eQVzz/h, for the isotope's tabulated quadrupole moment Q (Stone, IAEA, INDC(NDS)-0833, 2021). A site's number counts its element's sites in the structure's order.", "The gradient at Ni is less sure than the known error says. In our repeats of gradients over 0.3 × 10²¹ V/m² that passed our other checks, our DFT code's and VASP's sizes differed by over a quarter at 17 of 48 sites of Ni and 12 of 44 of Ir, against 4% of all others."], "caution": "Some of these results are doubtful; see the notes after them.", "values": {"sites": {"Sr": {"Vzz_1e21_V_per_m2": -1.54, "asymmetry": 0.57, "isotope": "87Sr", "quadrupole_coupling_size_MHz": 11.4, "highest_NQR_line_MHz": 1.84}, "Ni": {"Vzz_1e21_V_per_m2": -1.58, "asymmetry": 0.0, "isotope": "61Ni", "quadrupole_coupling_size_MHz": 6.19, "highest_NQR_line_MHz": 3.1}, "Ga1": {"Vzz_1e21_V_per_m2": -4.74, "asymmetry": 0.0, "Vzz_axis": "along c", "isotope": "69Ga", "quadrupole_coupling_size_MHz": 19.6, "highest_NQR_line_MHz": 9.8}, "Ga2": {"Vzz_1e21_V_per_m2": -2.55, "asymmetry": 0.24, "Vzz_axis": "along c (towards a neighbouring Ge)", "isotope": "69Ga", "quadrupole_coupling_size_MHz": 10.5, "highest_NQR_line_MHz": 5.32}, "Ge1": {"Vzz_1e21_V_per_m2": -8.32, "asymmetry": 0.0, "isotope": "73Ge", "quadrupole_coupling_size_MHz": 39.4, "highest_NQR_line_MHz": 6.57}, "Ge2": {"Vzz_1e21_V_per_m2": -10.0, "asymmetry": 0.0, "isotope": "73Ge", "quadrupole_coupling_size_MHz": 47.4, "highest_NQR_line_MHz": 7.9}, "Ge3": {"Vzz_1e21_V_per_m2": -9.04, "asymmetry": 0.1, "isotope": "73Ge", "quadrupole_coupling_size_MHz": 42.9, "highest_NQR_line_MHz": 7.14}}}, "structure": {"cell": {"a": 4.468, "c": 10.203}, "sites": [["Sr", "2g", 0, 0.5, 0.2414], ["Ni", "1a", 0, 0, 0], ["Ga", "1b", 0.5, 0.5, 0], ["Ga", "2g", 0, 0.5, 0.6312], ["Ge", "1c", 0.5, 0.5, 0.5], ["Ge", "1d", 0, 0, 0.5], ["Ge", "2g", 0, 0.5, 0.8801]], "relaxed_in": "r²SCAN", "starting_structure": "a calculated one from the Alexandria database"}, "ground_state": {"method": "r²SCAN", "program": "our DFT code", "energy_above_hull_meV_per_atom": 137, "magnetic_order": "none"}, "notes_on_the_results": {"notes": ["By Löwdin's projections, Ga1's p orbital along the axis of Vzz holds 0.76 electrons, and the two across it 0.68 each on average; Ga2's p orbital along the axis of Vzz holds 0.72 electrons, and the two across it 0.70 each on average. These counts move charge from anions to cations, so they compare only between sites with like neighbours, and to about 0.03 electron. In our tests an imbalance of under 0.2 electron followed the gradient poorly.", "At Sr, Ni, Ge1, Ge2 and Ge3, a coarser mesh of k-points may change the gradient by up to a quarter, or by 0.04 × 10²¹ V/m² where it is small."]}, "run_times": {"this_property": ["Our DFT code, r²SCAN single point with electric field gradients, 2 runs (10 atoms): 21 s (1,960 k-points) and 32 s (968 k-points) on 16 vCPUs.", "Our DFT code, r²SCAN single point (10 atoms, 432 k-points): 55 s on 4 vCPUs (Intel Xeon).", "Together these used 18 vCPU-minutes."]}}